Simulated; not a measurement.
{"formula": "Fe2P2O7", "space_group": "P-1", "property": "core-level shift in X-ray photoemission", "of": {"line": "P 2p", "reference": "CoP, in space group 62"}, "method": {"name": "r²SCAN without a U or spin–orbit coupling, with a core electron taken out of one atom in a supercell of 88 atoms, and the valence electrons relaxed (ΔSCF). Our own script subtracts the reference crystal's result", "program": "VASP 6.6.1, with our DFT code and pydefect 0.10.1 for a charged supercell's images", "known_error": "Our only tests on magnets were ten lines of Fe, Co, Ni, NiO, Co₃Sn₂S₂, CuBi₂O₄ and VN (to which r²SCAN gives moments), of which divalent Cu's lay 1.5 eV below the measured one, and the others from 0.7 below to 0.4 above, while in ionic oxides without moments most lines were about 1 eV too high."}, "notes": ["The spins were started in the crystal's antiferromagnetic order, but without its U. The reference, CoP, is calculated with no moments allowed, so any shift includes what the moments themselves do.", "The hole leaves the supercell charged. The screening part includes a correction of +0.62 eV for its periodic images, with the electrons' permittivity of 3.3 to 3.4 that our DFT code gives in PBEsol+U.", "Where P is bonded to oxygen or fluorine, as here, its line is less sure than usual. In our tests on oxides, a second code's shifts differed from VASP's by 0.3 to 0.5 eV.", "Counted from the valence band's top, as the known error's measurements of such crystals are too, a shift tells as much of that top as of the atom's charge. Counted from the Fermi level, as most spectra are, the line would lie higher by up to that top's real distance from the conduction band. The top is r²SCAN's, whose error differs between kinds of state, so a small shift between two crystals with unlike tops may be the functional's.", "A positive shift is a higher binding energy than the reference's. The initial-state part is from the level's depth in the ground state, and the screening part is positive where the hole is screened less well than in the reference. Satellites, vibrations and surfaces are left out.", "The level's depth is from the crystal's own cell, and the screening part from two runs of the supercell with the same settings, with the hole and without. There the hole's atom is a species of its own, and the others may have softer PAW files.", "The reference was calculated at its measured structure.", "The remaining notes are on the crystal's structure and ground state.", "In our tests on oxides, the gap in r²SCAN with a U missed measured ones by 0.5 eV on average, and was about as often too wide as too narrow.", "r²SCAN+U can choose the wrong magnetic order, or give one to a crystal that really has none."], "structure": {"cell": {"a": 4.503, "b": 5.253, "c": 5.525, "alpha": 103.7, "beta": 97.93, "gamma": 99.09}, "sites": [["Fe", "2i", 0.4826, 0.318, 0.6991], ["P", "2i", 0.0914, 0.784, 0.7868], ["O", "1a", 0, 0, 0], ["O", "2i", 0.2126, 0.3812, 0.3698], ["O", "2i", 0.2757, 0.9351, 0.6355], ["O", "2i", 0.2786, 0.6223, 0.9195]], "relaxed_in": "r²SCAN+U (U = 2.5 eV on Fe)", "starting_structure": "a measured one from the Crystallography Open Database"}, "values": {"binding_energy_from_the_valence_band_top_eV": 134.34, "binding_energy_shift_eV": 4.84, "initial_state_part_eV": 2.3, "screening_part_eV": 2.55, "counted_from": "the valence band's top", "reference_counted_from": "the Fermi level"}, "ground_state": {"method": "r²SCAN+U", "program": "our DFT code", "energy_above_hull_meV_per_atom": 0, "magnetic_order": "antiferromagnetic"}, "run_times": {"this_property": ["Our DFT code, PBEsol+U DFPT permittivity and Born charges with their ground state (22 atoms, 100 k-points, spin-polarised): 8.8 min on 16 vCPUs (AMD EPYC).", "pydefect, image-charge correction: 3 s on 4 vCPUs (Intel Xeon).", "Its runs, timed or not, include those on its reference."]}}